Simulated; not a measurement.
{"formula": "Li2CaNpTe4", "space_group": "P2/m", "property": "relaxed structure and formation energy", "method": {"name": "r²SCAN+rVV10", "program": "dft", "known_error": "On compounds of Pa to Cm in our tests, with or without rVV10, it missed over 50 measured formation enthalpies by 0.07 to 0.08 eV per atom and 147 volumes by 2.2% on average."}, "notes": ["A learned potential took the relaxation's first steps, and DFT finished it. No distortion of lower symmetry was looked for, except any that an order of spins or orbitals brings, so the crystal may be unstable against one.", "The values with spin–orbit coupling rest on a further run, with no atom moved and the spins started along c. All the others leave it out. With Pa to Cm we haven't tested the coupling's effect on the formation energy against measurement, and it can differ much between functionals and between programs.", "The hull is built from a list of measured and predicted phases of these elements, in the same method. Most of those were relaxed by a learned potential and then loosely by DFT, which in a few left the potential's cell as it was.", "In our tests the cohesive energies of Th to Cm missed by up to 1 eV per atom.", "A label such as Li1 counts that element's sites, in the structure's order.", "The formation energy is relative to bcc Li, fcc Ca, α-Np and trigonal Te.", "Our list of phases has no other structure of this formula, so none was compared.", "A partly filled 5f shell has several states in r²SCAN, and a calculation can end in one that is up to 0.1 eV per atom above the lowest, with another gap and another ranking of the magnetic orders.", "The moments on neptunium are the spins alone, without the orbital moment, which opposes the spin and is usually as large or larger. The real moments on neptunium, and their order, may be quite different, or they may vanish.", "Neptunium has no stable isotope, so this crystal is radioactive.", "Its gap is called direct or indirect in the zone of the magnetic cell, which is twice as large as the crystal's primitive cell and folds its bands.", "With moments on an open 5f shell, the gap in r²SCAN+rVV10 was typically one to two thirds of HSE06's in our tests, both without spin–orbit coupling, which may narrow them.", "r²SCAN+rVV10 can choose the wrong magnetic order, or give one to a crystal that really has none."], "values": {"formation_energy_eV_per_atom": -1.304, "energy_above_hull_meV_per_atom": 71, "cohesive_energy_eV_per_atom": 3.85, "band_gap_eV": 0.74, "gap_is_direct": false, "least_direct_gap_eV": 0.86, "density_g_per_cm3": 5.73, "volume_Å3_per_atom": 29.01, "magnetic_order": "antiferromagnetic", "kind_of_order_is_decided_in_this_method": true, "net_moment_μB_per_formula_unit": 0.0, "formation_energy_with_spin_orbit_eV_per_atom": -1.295, "band_gap_with_spin_orbit_eV": 0.69, "dimensions_of_bonding": 3, "is_polar": false, "nearest_neighbours_Å": {"Li–Te": 2.98, "Np–Te": 3.02, "Ca–Te": 3.13}, "neighbours": {"Li1": "6 Te (4 at 3.08 and 2 at 3.10 Å) [LiTe₆ octahedron, angles 87 to 93°]", "Li2": "6 Te (2 at 2.98 and 4 at 3.03 Å) [LiTe₆ octahedron]", "Ca": "6 Te (2 at 3.13 and 4 at 3.14 Å) [CaTe₆ octahedron]", "Np": "6 Te (2 at 3.02 and 4 at 3.09 Å) [NpTe₆ octahedron]", "Te1": "1 Np at 3.02 Å, 3 Li (2 at 3.03 and 1 at 3.10 Å) and 2 Ca at 3.14 Å", "Te2": "3 Li (1 at 2.98 and 2 at 3.08 Å), 2 Np at 3.09 Å and 1 Ca at 3.13 Å"}, "lowest_mixture_of_other_formulas": [{"formula": "Li2Te", "space_group": "Fm-3m", "share_of_atoms": 0.375, "formation_energy_eV_per_atom": -1.178, "structure_is_from": "the Materials Project"}, {"formula": "NpTe2", "space_group": "Immm", "share_of_atoms": 0.375, "formation_energy_eV_per_atom": -1.203, "structure_is_by_analogy": true}, {"formula": "CaTe", "space_group": "Fm-3m", "share_of_atoms": 0.25, "formation_energy_eV_per_atom": -1.927, "structure_is_from": "the Materials Project"}], "energy_above_that_mixture_meV_per_atom": 71}, "structure": {"cell": {"a": 7.405, "b": 4.389, "c": 7.574, "beta": 109.45}, "sites": [["Li", "1a", 0, 0, 0], ["Li", "1f", 0, 0.5, 0.5], ["Ca", "1e", 0.5, 0.5, 0], ["Np", "1g", 0.5, 0, 0.5], ["Te", "2m", 0.2442, 0, 0.7377], ["Te", "2n", 0.2426, 0.5, 0.2547]], "relaxed_in": "r²SCAN+rVV10", "before_relaxation": {"source": "a calculated one from the Alexandria database", "space_group": "P2/m", "cell": {"a": 7.428, "b": 4.408, "c": 7.598, "beta": 109.64}, "sites": [["Li", "1a", 0, 0, 0], ["Li", "1f", 0, 0.5, 0.5], ["Ca", "1e", 0.5, 0.5, 0], ["Np", "1g", 0.5, 0, 0.5], ["Te", "2m", 0.2426, 0, 0.7366], ["Te", "2n", 0.2438, 0.5, 0.2568]]}}, "notes_on_the_results": {"notes": ["Through its 6 Te, Li1 shares edges with 6 Li, 4 Ca and 2 Np, and corners with 6 Np. Through its 6 Te, Li2 shares edges with 6 Li, 2 Ca and 4 Np, and corners with 6 Ca. Through its 6 Te, Ca shares edges with 6 Li, 2 Ca and 4 Np, and corners with 6 Li. Through its 6 Te, Np shares edges with 6 Li, 4 Ca and 2 Np, and corners with 6 Li."]}, "run_times": {"relaxation_and_ground_state": ["The learned potential PET-OMat, first guess at the structure, which DFT may not use (8 atoms): 10 s on 4 vCPUs (AMD EPYC).", "r²SCAN+rVV10 single point (8 atoms, 48 k-points, spin-polarised): 1.9 min on 4 vCPUs (Intel Xeon).", "r²SCAN+rVV10 single point, 13 runs (spin-polarised): from 18 s (16 atoms, 64 k-points, light settings) to 4.3 min (32 atoms, 32 k-points, light settings) on 16 vCPUs, summing to 17 min.", "r²SCAN+rVV10 relaxation, 2 runs (spin-polarised): 90 s (8 atoms, 168 k-points, 7 steps) and 2.2 min (16 atoms, 40 k-points, 5 steps) on 16 vCPUs.", "r²SCAN+rVV10 single point with band energies, 4 runs (16 atoms, spin-polarised): from 50 s (36 k-points, bands at 15 k-points) to 1.8 min (90 k-points, bands at 110 k-points) on 16 vCPUs (Intel Xeon), summing to 4.9 min.", "r²SCAN+rVV10+SOC single point with band energies (16 atoms, 36 k-points, bands at 15 k-points): 9.9 min on 16 vCPUs (Intel Xeon).", "Together these used 9.7 vCPU-hours."]}}